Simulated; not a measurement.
{"series": "Capture at the levels of Mn_Zn in wurtzite ZnO", "what_changes": "the charge", "about": "These values are gathered from the members' own records, and the series may have further members that aren't given here. A pair of members is compared in the methods that have both. The methods disagree on it if two put it in opposite orders, each by more than any stated margin, and it's otherwise too close to tell if one is within that margin. Signs are counted likewise. A percentage is null where the mean size is within the margin. Agreement between methods doesn't show that they're right.", "quantities": [{"quantity": "the level above the valence band, in eV", "methods_and_checks": ["DFT, in supercells of 120 to 224 sites, with the screened hybrid HSE06, r²SCAN with 1/ε∞ of exact exchange (DD-r²SCAN), the middle-range hybrid HISS and plain r²SCAN. Each has its own band edges and its own curves, along the line between the two charges' minima. A small v is a vacancy. HSE06's levels passed their lab check, missing 55 measured ones, mostly in Si, Ge and GaN, by 0.13 eV on average (10% of the gap), while HISS's and r²SCAN's failed it. HSE06's differences within a host missed by 0.14 eV, nearly their own mean size, its only three in oxides were about 0.4 eV too shallow, and no gate oxide or silicon nitride was checked."], "members": [{"member": "(+2/+1)", "note": "It's outside the gap in r²SCAN.", "HSE06": 0.18, "DD-r²SCAN": 0.41, "HISS": 0.25, "r²SCAN": -0.16}, {"member": "(+1/0)", "note": "Its own record has further notes.", "HSE06": 1.11, "DD-r²SCAN": 1.36, "HISS": 1.31, "r²SCAN": 0.57}], "agreement": {"margin": 0.03, "all methods": {"on_each_pair's_order": {"disagree": 0}}, "DD-r²SCAN against HSE06": {"on_each_member's_sign": {"disagree": 0}, "on_each_pair's_order": {"disagree": 0}, "mean_difference": 0.24, "mean_absolute_difference_as_percent_of_the_mean_size": 37.2, "mean_absolute_difference_in_changes_between_members_as_percent_of_their_mean_size": 2.2}, "HISS against HSE06": {"on_each_member's_sign": {"disagree": 0}, "on_each_pair's_order": {"disagree": 0}, "mean_difference": 0.135, "mean_absolute_difference_as_percent_of_the_mean_size": 20.9, "mean_absolute_difference_in_changes_between_members_as_percent_of_their_mean_size": 14.0}, "r²SCAN against HSE06": {"on_each_pair's_order": {"disagree": 0}, "mean_difference": -0.44, "mean_absolute_difference_as_percent_of_the_mean_size": 68.2, "mean_absolute_difference_in_changes_between_members_as_percent_of_their_mean_size": 21.5}}}, {"quantity": "the mean of the two charges' relaxation energies, in eV", "methods_and_checks": ["DFT, in supercells of 120 to 224 sites, with the screened hybrid HSE06, r²SCAN with 1/ε∞ of exact exchange (DD-r²SCAN), the middle-range hybrid HISS and plain r²SCAN. Each has its own band edges and its own curves, along the line between the two charges' minima. A small v is a vacancy. These missed their lab check: 20 in HSE06, mostly in GaN, were too large by 0.17 eV on average (53% of their mean), as an offset and not a factor, though changes within a host were good to 28%."], "members": [{"member": "(+2/+1)", "note": "HSE06's, DD-r²SCAN's, HISS's and r²SCAN's rest on an extended curve.", "HSE06": 1.09, "DD-r²SCAN": 1.14, "HISS": 1.27, "r²SCAN": 0.85}, {"member": "(+1/0)", "note": "Its own record has further notes. r²SCAN's rests on an extended curve.", "HSE06": 1.15, "DD-r²SCAN": 1.19, "HISS": 1.32, "r²SCAN": 0.81}], "agreement": {"margin": 0.03, "all methods": {"on_each_member's_sign": {"disagree": 0}, "on_each_pair's_order": {"agree": 0}}, "DD-r²SCAN against HSE06": {"on_each_member's_sign": {"disagree": 0}, "on_each_pair's_order": {"disagree": 0}, "mean_difference": 0.045, "mean_absolute_difference_as_percent_of_the_mean_size": 4.0, "mean_absolute_difference_in_changes_between_members_as_percent_of_their_mean_size": 16.7}, "HISS against HSE06": {"on_each_member's_sign": {"disagree": 0}, "on_each_pair's_order": {"disagree": 0}, "mean_difference": 0.175, "mean_absolute_difference_as_percent_of_the_mean_size": 15.6, "mean_absolute_difference_in_changes_between_members_as_percent_of_their_mean_size": 16.7}, "r²SCAN against HSE06": {"on_each_member's_sign": {"disagree": 0}, "on_each_pair's_order": {"agree": 0}, "mean_difference": -0.29, "mean_absolute_difference_as_percent_of_the_mean_size": 25.9, "mean_absolute_difference_in_changes_between_members_as_percent_of_their_mean_size": 166.7}}}, {"quantity": "the classical barrier to capturing an electron, in eV, where the level is in the gap and the curves give one under 2.5", "methods_and_checks": ["DFT, in supercells of 120 to 224 sites, with the screened hybrid HSE06, r²SCAN with 1/ε∞ of exact exchange (DD-r²SCAN), the middle-range hybrid HISS and plain r²SCAN. Each has its own band edges and its own curves, along the line between the two charges' minima. A small v is a vacancy. These missed their lab check: half of 16 in HSE06 were 0.12 to 2.3 eV where the measured activation energy is under 0.09, so a high one doesn't show that the real capture is slow."], "members": [{"member": "(+2/+1)", "note": "HSE06's, DD-r²SCAN's and HISS's rest on an extended curve."}, {"member": "(+1/0)", "note": "Its own record has further notes. HSE06's rests on an extended curve.", "HSE06": 0.01, "r²SCAN": 0.01}]}, {"quantity": "the classical barrier to capturing a hole, in eV, where the level is in the gap and the curves give one under 2.5", "methods_and_checks": ["DFT, in supercells of 120 to 224 sites, with the screened hybrid HSE06, r²SCAN with 1/ε∞ of exact exchange (DD-r²SCAN), the middle-range hybrid HISS and plain r²SCAN. Each has its own band edges and its own curves, along the line between the two charges' minima. A small v is a vacancy. These missed their lab check: half of 16 in HSE06 were 0.12 to 2.3 eV where the measured activation energy is under 0.09, so a high one doesn't show that the real capture is slow."], "members": [{"member": "(+2/+1)"}, {"member": "(+1/0)", "note": "Its own record has further notes. HSE06's, DD-r²SCAN's, HISS's and r²SCAN's rest on an extended curve.", "HSE06": 0.0, "DD-r²SCAN": 0.01, "HISS": 0.0, "r²SCAN": 0.01}]}]}